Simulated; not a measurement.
{"formula": "SrPd9Sb2", "space_group": "I4_1/amd", "property": "Mössbauer parameters", "of": {"nucleus": "121Sb"}, "method": {"name": "r²SCAN", "program": "dft", "known_error": "In our tests its isomer shifts missed 16 measured ones by 0.5 mm/s on average, and its quadrupole couplings missed 83 measured ones of various elements, three of them Sb's, by 10% in the median."}, "notes": ["The parameters are for atoms at rest. Velocities are for the γ ray of 37.13 keV. The coupling is eQVzz, for the ground level's tabulated quadrupole moment Q of −543 mb (Stone, IAEA, INDC(NDS)-0833, 2021).", "The isomer shift is against InSb, from the density at the nucleus by a straight line that is fitted to the measured shifts of 16 sites. In our tests that line put InSb itself at +0.47 mm/s, and not at zero. How well it ranks similar crystals hasn't been tested.", "Spin–orbit coupling is left out, which can move the gradients at and beside Sb. In our tests it moved some heavy elements' by next to nothing, and Bi's in Bi₂Se₃ by over half."], "values": {"sites": {"Sb": {"isomer_shift_mm_per_s": 1.79, "quadrupole_coupling_mm_per_s": -4.24, "Vzz_1e21_V_per_m2": 9.68, "asymmetry": 0.49, "Vzz_axis": "at 90° to its shortest bond (to Pd)"}}}, "structure": {"origin_choice": 2, "cell": {"a": 11.13, "c": 6.966}, "sites": [["Sr", "4a", 0, 0.75, 0.125], ["Pd", "4b", 0, 0.25, 0.375], ["Pd", "32i", 0.1232, 0.0474, 0.1809], ["Sb", "8d", 0, 0, 0.5]], "relaxed_in": "r²SCAN", "starting_structure": "a guess, made by putting other elements into another crystal's structure, and relaxing or resizing it with learned potentials"}, "ground_state": {"method": "r²SCAN", "program": "dft", "energy_above_hull_meV_per_atom": 6, "magnetic_order": "none"}, "notes_on_the_results": {"notes": ["By Löwdin's projections, Sb's valence shell holds 1.52 s and 3.20 p electrons, of which the p orbital along the axis of Vzz holds 1.05 electrons, and the two across it 1.07 each on average. These counts move charge from anions to cations, so they compare only between sites with like neighbours, and to about 0.03 electron. In our tests an imbalance of under 0.2 electron followed the gradient poorly. In a few test crystals an s electron was worth about −19 mm/s of shift, and a p electron +1."]}, "run_times": {"this_property": ["r²SCAN single point with electric field gradients, 2 runs (24 atoms): 16 s (256 k-points) and 30 s (500 k-points) on 16 vCPUs.", "r²SCAN single point (24 atoms, 256 k-points): 25 s on 16 vCPUs (AMD EPYC).", "Together these used 19 vCPU-minutes."]}}